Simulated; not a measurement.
{"material": "amorphous Nb₂O₅", "defect": "O vacancy", "method": "These results are calculated by density functional theory, in the hybrid HSE06 unless a key names another functional. The film is modelled by 6 periodic cells, with no surface, which were chosen from 8 for a low energy and a wide gap. First the learned potential PET-MAD-S 1.6 quenched them from the melt at about 60 K/ps, with springs to keep hot anions from pairing. r²SCAN then aged each by keeping whichever of over 100 local disturbances lowered it, and r²SCAN+rVV10 relaxed it to zero stress. Plain r²SCAN then relaxed its atoms once more. Each site is a random O atom of a cell. The film only relaxes about the defect, and isn't melted or annealed with it. The search can move the defect by a bond or more, and to another place at each charge. Our plane-wave PAW DFT code relaxed each charge at fixed volume and spin, first in r²SCAN (500 eV) from distorted starts and from the neighbouring charges' structures, and then in HSE06 (450 eV) from the best of those, at Γ. Spin–orbit coupling and zero-point motion are left out. Charged cells have Kumagai and Oba's correction, and vertical levels that of Gake et al., both in our own code, with the film's dielectric constants from perturbation theory in r²SCAN, at Γ in one to three of its cells.", "known_error": "In our tests, mostly on vacancies, H and main-group guests in oxides and nitrides, a site's thermodynamic level in HSE06 moved by 0.05 eV in VASP at the same structures (root mean square), by 0.2 in a cell four times as large, and by 0.2 with 60% more starts, which moved a mean of six sites by 0.1. Most hardly moved, and a few by 1 eV or more. Those starts moved HSE06's vertical levels by 0.4 eV, and formation energies in both HSE06 and r²SCAN by 0.2, apart from two sites in Si₃N₄. Where we compared them, HSE06's gaps of such cells lay from about 1.5 eV under measured ones (SiO₂ and AlN) to about 1 over (Nb₂O₅), so whether a level near an edge is in a real film's gap isn't settled.", "check_against_measurements": "In HSE06, eleven vertical levels in amorphous oxides were 0.9 eV from measured absorption, photoemission and detrapping energies (root mean square), which misses our bar of 0.6, though an absorption also has the attraction that these leave out. The error in a change was 1.2 eV, against 2.1 for predicting none. HSE06's thermodynamic levels in two silicate glasses failed against redox potentials in melts: under 80% of pairs were in order, and changes were worse than predicting none. A melt compensates each charge and these cells don't, and the errors follow the defect's charge, by about 1 eV for each unit.", "warnings": ["Some of these results are doubtful; see the notes after them."], "definitions": "A level is the Fermi level at which two relaxed charges are equal in energy, whatever barrier lies between them. A vertical level keeps the atoms of its first charge, and has no attraction between electron and hole. Each method's edges are its own highest filled and lowest empty levels of the same cell with nothing added. They can be tail states, and they and the film's own traps can lie on the miscoordinated atoms that a fast quench leaves. U is the level at which a charge gains an electron less that at which it loses one. It is given only at sites where every carrier is on or beside the defect, so its mean needn't be the difference of the mean levels. A carrier counts as spread if under about half of it lies in a sphere of 15 atoms' volume. So small a cell can't hold a shallow, hydrogen-like state. A state with no unpaired electron is spin-restricted. Each method has its own state of each charge, which is the lowest that it found, except that one with a spread carrier has to be 0.7 eV lower to count, and one with a carrier trapped elsewhere 0.5 eV. Charges that weren't tried can be lower, as the film itself can trap further carriers. A bond is any contact within 0.45 Å of the covalent radii's sum that no third atom bridges at over 80°. Formation energies have the Fermi level at the method's own valence edge, and exchange atoms with O₂ molecules. They leave out what the glass itself gained, where undoing the defect shows a gain. That as first relaxed is of the vacancy where it was made, with no search. An atom's spin or share is that in its Voronoi cell.", "charges_tried": ["+2", "+1", "0", "−1", "−2"], "site": "2 of 6", "place_angstrom": [9.39, 8.85, 9.34], "bonds_of_the_O_that_was_there_in_r2scan": "Nb at 1.97, Nb at 2.05, Nb at 2.08 Å", "the_host_cells_atoms_by_number_of_bonds_in_r2scan": {"Nb": {"4": 1, "5": 5, "6": 20, "7": 4}, "O": {"2": 50, "3": 23, "4": 2}}, "structure_before_relaxing_made_from_the_r2scan_host": {"lattice_angstrom": [[11.391, -0.51, 0.042], [-0.488, 11.584, 0.526], [0.043, 0.534, 10.915]], "positions_angstrom": {"Nb1": [5.26, 10.96, 2.83], "Nb2": [8.76, 9.0, 11.28], "Nb3": [1.95, 8.01, 8.81], "Nb4": [6.69, 5.4, 1.23], "Nb5": [4.83, 7.76, 6.17], "Nb6": [0.37, 0.76, 4.22], "Nb7": [-0.12, 10.13, 8.88], "Nb8": [10.24, 8.6, 3.94], "Nb9": [6.65, 6.08, 8.39], "Nb10": [3.52, 9.68, 0.13], "Nb11": [10.43, 5.07, 1.25], "Nb12": [1.67, 3.04, 1.54], "Nb13": [6.79, 10.19, 5.58], "Nb14": [8.67, 8.37, 7.57], "Nb15": [6.38, 10.34, 8.86], "Nb16": [2.92, 10.44, 4.98], "Nb17": [6.58, 2.56, 7.84], "Nb18": [9.64, 4.57, 8.52], "Nb19": [7.45, 6.84, 4.54], "Nb20": [3.63, 2.32, 9.85], "Nb21": [2.87, 5.06, 4.37], "Nb22": [8.82, 2.01, 4.93], "Nb23": [0.56, 8.46, 0.79], "Nb24": [5.5, 2.83, 3.35], "Nb25": [8.36, 11.47, 2.32], "Nb26": [11.1, 1.34, 9.71], "Nb27": [10.67, 5.27, 5.07], "Nb28": [3.59, 5.12, 7.64], "Nb29": [3.33, 1.75, 6.16], "Nb30": [3.07, 6.44, 1.17], "O31": [2.12, 3.67, 3.23], "O32": [10.57, 5.36, 3.07], "O33": [6.5, 6.59, 6.31], "O34": [5.41, 2.52, 9.53], "O35": [3.23, 4.17, 9.18], "O36": [8.13, 2.49, 6.68], "O37": [4.93, 9.71, 1.4], "O38": [3.04, 1.72, 8.12], "O39": [1.25, 2.47, 10.36], "O40": [4.11, 1.92, 4.41], "O41": [6.8, 0.62, 8.24], "O42": [-0.38, 12.03, 8.93], "O43": [7.72, 4.2, 8.6], "O44": [3.11, 11.46, 6.59], "O45": [6.4, 5.88, 10.19], "O46": [10.06, 7.05, 0.84], "O47": [3.05, 3.86, 6.32], "O48": [1.02, 10.76, 4.89], "O49": [2.6, 4.69, 0.88], "O50": [3.16, 7.76, 10.23], "O51": [10.87, 7.31, 5.12], "O52": [7.07, 10.4, 3.59], "O53": [5.46, 1.19, 2.3], "O54": [9.95, 3.49, 4.77], "O55": [3.2, 8.7, 5.53], "O56": [7.1, 2.83, 4.18], "O57": [0.13, 9.07, 2.55], "O58": [0.27, 8.11, 9.55], "O59": [9.91, 10.48, 4.14], "O60": [1.52, 9.55, 7.83], "O61": [5.31, 2.24, 6.65], "O62": [1.63, 9.46, -0.65], "O63": [8.53, 4.79, 1.21], "O64": [10.33, 0.9, 5.34], "O65": [8.23, 8.64, 5.63], "O66": [2.51, 8.48, 1.42], "O67": [8.92, 9.64, 1.8], "O68": [7.43, 10.2, 10.33], "O69": [8.78, 7.67, 3.35], "O70": [0.76, 1.55, 2.6], "O71": [7.28, 0.09, 0.97], "O72": [0.87, 6.56, 0.96], "O73": [1.09, 5.4, 5.1], "O74": [6.99, 8.11, 8.61], "O75": [4.61, 4.4, 3.96], "O76": [5.0, 10.75, 4.81], "O77": [10.25, 2.72, 8.81], "O78": [8.63, 6.44, 7.97], "O79": [8.7, 5.75, 5.27], "O80": [7.81, 10.2, 7.48], "O81": [2.1, 6.42, 7.87], "O82": [5.89, 3.76, 1.67], "O83": [7.66, 0.34, 5.22], "O84": [1.57, 1.62, 5.44], "O85": [11.38, 3.4, 1.16], "O86": [4.6, 9.93, 9.5], "O87": [5.85, 8.23, 4.63], "O88": [6.75, 5.88, 3.15], "O89": [10.29, 5.29, 10.01], "O90": [3.28, 10.69, 3.16], "O91": [3.26, 12.01, 11.03], "O92": [10.66, 4.99, 7.04], "O93": [3.22, 2.21, 0.83], "O94": [5.49, 4.56, 7.73], "O95": [4.72, 6.9, 8.0], "O96": [9.01, 1.27, 3.03], "O97": [2.77, 6.39, 3.11], "O98": [7.49, 7.8, 11.74], "O99": [4.89, 6.36, 1.27], "O100": [3.78, 6.2, 5.74], "O101": [10.0, 0.47, 0.26], "O102": [10.79, 9.83, 10.94], "O103": [10.41, 9.2, 7.25], "O104": [5.49, 9.49, 6.96]}}, "gap_in_hse06_ev": 4.24, "gap_in_r2scan_ev": 3.14, "levels": [{"charges": "+2/+1", "above_valence_edge_in_hse06_ev": 3.71, "below_conduction_edge_in_hse06_ev": 0.54, "above_valence_edge_in_r2scan_ev": 2.92}, {"charges": "+1/0", "above_valence_edge_in_hse06_ev": 3.12, "below_conduction_edge_in_hse06_ev": 1.12, "above_valence_edge_in_r2scan_ev": 2.53, "notes_on_hse06": ["Here a carrier lies mainly on the film's atoms beyond the defect's first neighbours at charge 0, in a trap that the film has anyway or that the defect made, or the defect has moved."]}, {"charges": "0/−1", "above_valence_edge_in_hse06_ev": 3.97, "below_conduction_edge_in_hse06_ev": 0.27, "above_valence_edge_in_r2scan_ev": 3.16, "notes_on_hse06": ["Here a carrier lies mainly on the film's atoms beyond the defect's first neighbours at charge 0 and −1, in a trap that the film has anyway or that the defect made, or the defect has moved."]}, {"charges": "−1/−2", "above_valence_edge_in_hse06_ev": 4.0, "below_conduction_edge_in_hse06_ev": 0.24, "above_valence_edge_in_r2scan_ev": 3.19, "notes_on_hse06": ["Here a carrier lies mainly on the film's atoms beyond the defect's first neighbours at charge −1 and −2, in a trap that the film has anyway or that the defect made, or the defect has moved."]}, {"charges": "+2/0", "above_valence_edge_in_hse06_ev": 3.41, "below_conduction_edge_in_hse06_ev": 0.83, "above_valence_edge_in_r2scan_ev": 2.73, "notes_on_hse06": ["Here a carrier lies mainly on the film's atoms beyond the defect's first neighbours at charge 0, in a trap that the film has anyway or that the defect made, or the defect has moved."]}], "vertical_levels": [{"from_charge": "+1", "to_charge": "+2", "above_valence_edge_in_hse06_ev": 2.48, "below_conduction_edge_in_hse06_ev": 1.76}], "neutral_formation_energy_as_first_relaxed_in_hse06_ev": 3.75, "neutral_formation_energy_as_first_relaxed_in_r2scan_ev": 3.96, "states_in_hse06": [{"charge": "+2", "unpaired_electrons": 0, "lowest_of_the_charges_tried_at_fermi_levels": "below 3.41 eV", "formation_energy_in_hse06_ev": -3.84, "formation_energy_in_r2scan_ev": -2.01, "correction_included_in_hse06_ev": -0.02, "O_atoms_that_moved_over_1.2_angstrom_and_may_have_moved_the_defect": 2, "unpaired_electrons_tried_in_either_method": [0], "starts": {"HSE06": 1, "r²SCAN": 10}, "largest_force_ev_per_angstrom": 0.034, "relaxed_positions_of_atoms_that_moved_over_0.15_angstrom": {"Nb1": [5.18, 10.89, 3.0], "Nb2": [8.58, 8.97, 11.32], "Nb3": [2.13, 8.17, 8.4], "Nb7": [-0.04, 10.28, 8.8], "Nb8": [10.11, 8.53, 4.3], "Nb14": [8.75, 8.41, 7.75], "Nb16": [2.97, 10.35, 5.31], "Nb21": [2.93, 5.18, 4.26], "Nb23": [0.43, 8.44, 1.2], "Nb25": [8.23, 11.49, 2.24], "Nb26": [11.0, 1.47, 9.75], "Nb30": [2.97, 6.39, 0.94], "O31": [2.2, 3.73, 3.09], "O42": [-0.58, 12.09, 9.1], "O44": [3.23, 11.59, 6.64], "O45": [6.56, 5.86, 10.19], "O46": [10.01, 7.2, 0.87], "O48": [1.19, 10.81, 5.07], "O49": [2.47, 4.69, 0.68], "O50": [2.98, 8.06, 10.06], "O51": [10.84, 7.19, 5.31], "O53": [5.29, 1.07, 2.41], "O55": [3.08, 8.74, 6.4], "O57": [0.04, 9.04, 2.9], "O58": [0.42, 8.16, 8.86], "O59": [10.04, 10.42, 4.37], "O60": [1.75, 10.17, 8.38], "O62": [0.25, 9.69, -0.11], "O65": [8.31, 8.55, 5.72], "O66": [2.4, 8.54, 1.27], "O67": [8.94, 9.72, 1.66], "O71": [7.12, 0.1, 1.01], "O73": [1.12, 5.35, 4.94], "O76": [5.06, 10.75, 4.98], "O79": [8.67, 5.66, 5.14], "O81": [2.26, 6.4, 7.82], "O83": [7.82, 0.26, 5.22], "O90": [3.35, 10.3, 3.45], "O91": [3.0, 11.86, 10.91], "O97": [2.79, 6.38, 2.89], "O98": [7.28, 7.89, 11.83], "O99": [4.77, 6.28, 0.98], "O100": [3.81, 6.33, 5.61], "O101": [9.86, 0.6, 0.25], "O102": [9.51, 8.92, 9.48]}}, {"charge": "+1", "unpaired_electrons": 1, "carriers": "on or beside the defect", "formation_energy_in_hse06_ev": -0.13, "formation_energy_in_r2scan_ev": 0.91, "correction_included_in_hse06_ev": -0.03, "atoms_with_most_spin": [{"atom": "Nb14", "spin": 0.68, "from_where_the_vacancy_was_made_angstrom": 2.5, "bonds": "O at 1.97, O at 2.00, O at 2.03, O at 2.06, O at 2.13, O at 2.25, O at 2.43 Å"}], "unpaired_electrons_tried_in_either_method": [1], "starts": {"HSE06": 1, "r²SCAN": 18}, "largest_force_ev_per_angstrom": 0.015, "relaxed_positions_of_atoms_that_moved_over_0.15_angstrom": {"Nb2": [8.68, 8.94, 11.57], "Nb8": [10.17, 8.69, 3.8], "Nb14": [8.41, 8.03, 7.19], "Nb15": [6.54, 10.11, 8.82], "Nb17": [6.7, 2.3, 7.91], "Nb19": [7.45, 6.96, 4.43], "Nb25": [8.25, 11.58, 2.23], "O33": [6.68, 6.83, 6.4], "O41": [6.99, 0.44, 8.28], "O43": [7.71, 4.0, 8.68], "O51": [10.95, 7.5, 4.91], "O54": [9.73, 3.72, 4.82], "O57": [0.02, 9.18, 2.32], "O59": [10.06, 10.53, 4.19], "O61": [5.36, 2.11, 6.8], "O64": [10.43, 1.14, 5.13], "O65": [8.29, 8.8, 5.32], "O67": [8.92, 9.71, 1.94], "O68": [7.77, 9.97, 10.22], "O69": [8.75, 7.61, 3.18], "O78": [8.56, 6.23, 8.18], "O79": [8.85, 6.29, 5.53], "O80": [7.81, 10.06, 7.37], "O86": [4.76, 9.89, 9.58], "O88": [6.83, 5.77, 3.24], "O89": [10.29, 5.14, 10.07], "O96": [8.9, 1.35, 2.93], "O98": [7.32, 7.83, 11.87], "O102": [10.5, 9.56, 10.61], "O103": [10.07, 8.95, 7.83]}}, {"charge": "0", "unpaired_electrons": 0, "carriers": "some trapped elsewhere in the film", "lowest_of_the_charges_tried_at_fermi_levels": "above 3.41 eV and below 3.97 eV", "formation_energy_in_hse06_ev": 2.99, "formation_energy_in_r2scan_ev": 3.45, "O_atoms_that_moved_over_1.2_angstrom_and_may_have_moved_the_defect": 1, "trapped_pairs": [{"what": "a pair of electrons", "mainly_on": [{"atom": "Nb5", "share": 0.2, "from_where_the_vacancy_was_made_angstrom": 4.9, "bonds": "O at 1.96, O at 1.98, O at 2.02, O at 2.04, O at 2.16, O at 2.18, O at 2.35 Å"}, {"atom": "Nb14", "share": 0.18, "from_where_the_vacancy_was_made_angstrom": 2.4, "bonds": "O at 1.95, O at 1.97, O at 1.97, O at 1.99, O at 2.03, O at 2.20 Å"}, {"atom": "Nb13", "share": 0.18, "from_where_the_vacancy_was_made_angstrom": 4.7, "bonds": "O at 1.90, O at 2.03, O at 2.06, O at 2.10, O at 2.13, O at 2.13, O at 2.15 Å"}]}], "other_minima": [{"uncorrected_energy_over_this_in_hse06_ev": 0.8, "unpaired_electrons": 2}, {"uncorrected_energy_over_this_in_hse06_ev": 0.92, "unpaired_electrons": 2, "carriers": "on or beside the defect"}], "unpaired_electrons_tried_in_either_method": [0, 2], "starts": {"HSE06": 4, "r²SCAN": 22}, "largest_force_ev_per_angstrom": 0.018, "relaxed_positions_of_atoms_that_moved_over_0.15_angstrom": {"Nb1": [5.11, 10.79, 2.88], "Nb2": [8.66, 8.89, 11.65], "Nb3": [2.02, 8.2, 8.19], "Nb5": [5.29, 7.96, 6.78], "Nb6": [0.59, 0.71, 4.2], "Nb7": [-0.12, 10.29, 8.85], "Nb8": [10.24, 8.52, 3.78], "Nb9": [6.71, 5.83, 8.49], "Nb10": [3.44, 9.7, -0.08], "Nb14": [8.26, 8.18, 7.27], "Nb15": [6.63, 10.5, 8.88], "Nb16": [3.13, 10.23, 5.35], "Nb18": [9.74, 4.72, 8.53], "Nb21": [3.1, 5.16, 4.62], "Nb22": [8.77, 1.88, 4.77], "Nb23": [0.42, 8.35, 0.53], "Nb24": [5.36, 2.65, 3.33], "Nb25": [8.11, 11.57, 2.07], "Nb26": [11.04, 1.49, 9.66], "Nb29": [3.33, 1.72, 6.32], "Nb30": [2.94, 6.35, 1.37], "O33": [6.85, 6.7, 6.45], "O36": [8.05, 2.53, 6.48], "O37": [4.62, 9.66, 1.35], "O39": [1.13, 2.51, 10.44], "O41": [7.33, 0.73, 8.37], "O42": [-0.49, 12.16, 8.93], "O43": [7.88, 4.12, 8.6], "O44": [3.22, 11.5, 6.77], "O45": [6.47, 5.71, 10.25], "O46": [9.92, 6.94, 0.72], "O48": [1.43, 10.81, 4.95], "O49": [2.41, 4.7, 0.75], "O50": [3.27, 8.65, 9.36], "O51": [10.92, 7.35, 4.94], "O52": [6.93, 10.4, 3.49], "O53": [5.16, 0.98, 2.33], "O55": [3.25, 8.63, 6.42], "O56": [6.99, 2.64, 4.06], "O57": [0.06, 9.02, 2.28], "O58": [0.54, 8.23, 9.37], "O59": [10.31, 10.26, 4.37], "O60": [1.22, 9.9, 7.61], "O61": [5.36, 2.01, 6.81], "O62": [1.34, 9.81, -0.5], "O64": [10.47, 1.02, 4.99], "O65": [8.37, 8.64, 5.36], "O66": [2.46, 8.19, 0.9], "O67": [8.95, 9.83, 1.9], "O68": [7.78, 9.91, 10.21], "O69": [8.66, 7.69, 3.06], "O70": [0.93, 1.43, 2.58], "O71": [6.98, 0.01, 0.83], "O72": [0.73, 6.5, 0.93], "O74": [6.67, 8.09, 8.44], "O76": [5.04, 10.88, 4.93], "O77": [10.39, 2.89, 8.64], "O78": [8.6, 6.47, 8.31], "O79": [8.7, 5.85, 5.05], "O83": [7.97, 0.25, 5.14], "O84": [1.62, 1.54, 5.58], "O85": [11.26, 3.33, 1.36], "O86": [4.94, 10.44, 9.65], "O87": [5.82, 8.3, 4.9], "O88": [6.54, 5.97, 3.15], "O90": [3.42, 9.99, 3.49], "O92": [10.63, 5.24, 7.0], "O94": [5.65, 4.41, 7.66], "O95": [4.84, 6.61, 8.21], "O96": [8.87, 1.29, 2.81], "O98": [7.25, 7.81, 11.78], "O99": [4.7, 6.24, 1.07], "O100": [4.04, 6.23, 5.8], "O101": [9.72, 0.61, 0.05], "O102": [10.37, 9.52, 10.62], "O103": [9.94, 8.94, 7.93], "O104": [5.45, 9.89, 7.14]}}, {"charge": "−1", "unpaired_electrons": 1, "carriers": "some trapped elsewhere in the film", "lowest_of_the_charges_tried_at_fermi_levels": "above 3.97 eV and below 4.00 eV", "formation_energy_in_hse06_ev": 6.96, "formation_energy_in_r2scan_ev": 6.6, "correction_included_in_hse06_ev": 0.09, "O_atoms_that_moved_over_1.2_angstrom_and_may_have_moved_the_defect": 1, "atoms_with_most_spin": [{"atom": "Nb17", "spin": 0.6, "from_where_the_vacancy_was_made_angstrom": 6.2, "bonds": "O at 1.77, O at 2.01, O at 2.06, O at 2.10, O at 2.13, O at 2.23 Å"}], "trapped_pairs": [{"what": "a pair of electrons", "mainly_on": [{"atom": "Nb5", "share": 0.2, "from_where_the_vacancy_was_made_angstrom": 4.9, "bonds": "O at 1.96, O at 1.98, O at 2.02, O at 2.04, O at 2.17, O at 2.19, O at 2.34 Å"}, {"atom": "Nb14", "share": 0.19, "from_where_the_vacancy_was_made_angstrom": 2.5, "bonds": "O at 1.96, O at 1.97, O at 1.98, O at 1.98, O at 2.04, O at 2.19 Å"}, {"atom": "Nb13", "share": 0.17, "from_where_the_vacancy_was_made_angstrom": 4.7, "bonds": "O at 1.87, O at 2.03, O at 2.06, O at 2.10, O at 2.13, O at 2.15, O at 2.15 Å"}]}], "other_minima": [{"uncorrected_energy_over_this_in_hse06_ev": 0.76, "unpaired_electrons": 3}], "unpaired_electrons_tried_in_either_method": [1, 3], "starts": {"HSE06": 2, "r²SCAN": 38}, "largest_force_ev_per_angstrom": 0.034, "relaxed_positions_of_atoms_that_moved_over_0.15_angstrom": {"Nb1": [5.12, 10.8, 2.85], "Nb2": [8.67, 8.9, 11.65], "Nb3": [2.04, 8.22, 8.18], "Nb5": [5.29, 7.97, 6.76], "Nb6": [0.56, 0.74, 4.23], "Nb7": [-0.13, 10.28, 8.83], "Nb8": [10.24, 8.54, 3.75], "Nb9": [6.69, 5.85, 8.47], "Nb10": [3.45, 9.72, -0.1], "Nb14": [8.26, 8.18, 7.24], "Nb15": [6.64, 10.48, 8.87], "Nb16": [3.12, 10.24, 5.32], "Nb18": [9.72, 4.72, 8.51], "Nb19": [7.44, 6.93, 4.4], "Nb21": [3.09, 5.16, 4.62], "Nb23": [0.44, 8.37, 0.51], "Nb24": [5.39, 2.65, 3.34], "Nb25": [8.12, 11.57, 2.07], "Nb26": [11.05, 1.48, 9.64], "Nb29": [3.37, 1.71, 6.35], "Nb30": [2.93, 6.36, 1.38], "O33": [6.85, 6.7, 6.44], "O36": [8.15, 2.49, 6.5], "O37": [4.64, 9.65, 1.34], "O40": [4.2, 1.97, 4.58], "O41": [7.37, 0.68, 8.38], "O42": [-0.5, 12.15, 8.9], "O43": [7.87, 4.12, 8.62], "O44": [3.23, 11.49, 6.75], "O45": [6.46, 5.72, 10.24], "O46": [9.93, 6.95, 0.7], "O48": [1.43, 10.81, 4.95], "O49": [2.41, 4.7, 0.8], "O50": [3.27, 8.66, 9.35], "O51": [10.91, 7.36, 4.93], "O52": [6.92, 10.36, 3.45], "O53": [5.17, 1.01, 2.33], "O55": [3.24, 8.64, 6.4], "O56": [7.03, 2.68, 4.07], "O57": [0.08, 9.02, 2.26], "O58": [0.55, 8.24, 9.35], "O59": [10.31, 10.26, 4.38], "O60": [1.22, 9.91, 7.59], "O61": [5.33, 1.99, 6.89], "O62": [1.35, 9.82, -0.52], "O64": [10.48, 1.02, 5.05], "O65": [8.36, 8.64, 5.33], "O66": [2.47, 8.21, 0.9], "O67": [8.99, 9.81, 1.91], "O68": [7.8, 9.9, 10.21], "O69": [8.66, 7.67, 3.05], "O70": [0.88, 1.46, 2.59], "O71": [6.98, 0.04, 0.83], "O74": [6.68, 8.08, 8.42], "O76": [5.04, 10.88, 4.9], "O77": [10.39, 2.89, 8.64], "O78": [8.6, 6.47, 8.29], "O79": [8.7, 5.84, 5.03], "O80": [7.87, 10.12, 7.36], "O83": [7.98, 0.23, 5.08], "O84": [1.66, 1.55, 5.56], "O85": [11.25, 3.34, 1.34], "O86": [4.91, 10.49, 9.62], "O87": [5.82, 8.29, 4.87], "O88": [6.54, 5.97, 3.14], "O90": [3.41, 10.03, 3.46], "O92": [10.6, 5.21, 6.97], "O94": [5.62, 4.46, 7.66], "O95": [4.82, 6.65, 8.2], "O96": [8.89, 1.24, 2.78], "O98": [7.26, 7.81, 11.79], "O99": [4.71, 6.25, 1.06], "O100": [4.05, 6.24, 5.79], "O101": [9.75, 0.58, 0.02], "O102": [10.39, 9.53, 10.61], "O103": [9.94, 8.93, 7.9], "O104": [5.45, 9.89, 7.11]}}, {"charge": "−2", "unpaired_electrons": 0, "carriers": "some trapped elsewhere in the film", "lowest_of_the_charges_tried_at_fermi_levels": "above 4.00 eV", "formation_energy_in_hse06_ev": 10.96, "formation_energy_in_r2scan_ev": 9.79, "correction_included_in_hse06_ev": 0.22, "trapped_pairs": [{"what": "a pair of electrons", "mainly_on": [{"atom": "Nb14", "share": 0.2, "from_where_the_vacancy_was_made_angstrom": 2.5, "bonds": "O at 1.98, O at 1.99, O at 1.99, O at 2.00, O at 2.03, O at 2.17 Å"}, {"atom": "Nb13", "share": 0.17, "from_where_the_vacancy_was_made_angstrom": 4.7, "bonds": "O at 1.93, O at 2.02, O at 2.06, O at 2.08, O at 2.09, O at 2.17, O at 2.17 Å"}, {"atom": "Nb5", "share": 0.17, "from_where_the_vacancy_was_made_angstrom": 4.9, "bonds": "O at 2.02, O at 2.08, O at 2.10, O at 2.13, O at 2.14, O at 2.18, O at 2.36 Å"}]}, {"what": "a pair of electrons", "mainly_on": [{"atom": "Nb5", "share": 0.28, "from_where_the_vacancy_was_made_angstrom": 4.9, "bonds": "O at 2.02, O at 2.08, O at 2.10, O at 2.13, O at 2.14, O at 2.18, O at 2.36 Å"}, {"atom": "Nb9", "share": 0.23, "from_where_the_vacancy_was_made_angstrom": 4.2, "bonds": "O at 1.93, O at 1.94, O at 2.11, O at 2.12, O at 2.12, O at 2.15, O at 2.21 Å"}]}], "other_minima": [{"uncorrected_energy_over_this_in_hse06_ev": 0.27, "unpaired_electrons": 2}, {"uncorrected_energy_over_this_in_hse06_ev": 0.37, "unpaired_electrons": 2}, {"uncorrected_energy_over_this_in_hse06_ev": 0.74, "unpaired_electrons": 4}], "unpaired_electrons_tried_in_either_method": [0, 2, 4], "starts": {"HSE06": 4, "r²SCAN": 40}, "largest_force_ev_per_angstrom": 0.019, "relaxed_positions_of_atoms_that_moved_over_0.15_angstrom": {"Nb1": [5.07, 10.78, 2.93], "Nb2": [8.65, 8.9, 11.61], "Nb3": [2.06, 8.22, 8.22], "Nb4": [6.58, 5.3, 1.15], "Nb5": [5.36, 7.74, 6.77], "Nb6": [0.62, 0.7, 4.23], "Nb7": [-0.13, 10.31, 8.84], "Nb8": [10.24, 8.51, 3.83], "Nb9": [6.61, 5.93, 8.35], "Nb10": [3.42, 9.71, -0.04], "Nb13": [6.79, 9.99, 5.59], "Nb14": [8.31, 8.16, 7.23], "Nb15": [6.57, 10.45, 8.82], "Nb16": [3.16, 10.22, 5.46], "Nb18": [9.68, 4.79, 8.5], "Nb19": [7.46, 6.94, 4.31], "Nb20": [3.76, 2.32, 9.94], "Nb21": [3.08, 5.14, 4.69], "Nb22": [8.77, 1.82, 4.77], "Nb23": [0.42, 8.37, 0.53], "Nb24": [5.37, 2.69, 3.32], "Nb25": [8.04, 11.6, 2.03], "Nb26": [11.0, 1.54, 9.66], "Nb27": [10.69, 5.12, 4.94], "Nb28": [3.58, 5.16, 7.82], "Nb29": [3.34, 1.78, 6.3], "Nb30": [2.94, 6.39, 1.42], "O33": [7.01, 6.65, 6.36], "O35": [3.31, 4.18, 9.3], "O36": [8.06, 2.49, 6.44], "O37": [4.62, 9.66, 1.4], "O39": [1.07, 2.54, 10.48], "O40": [4.07, 1.97, 4.55], "O41": [7.25, 0.71, 8.29], "O42": [-0.5, 12.19, 8.96], "O43": [7.86, 4.13, 8.48], "O44": [3.26, 11.53, 6.82], "O45": [6.48, 5.63, 10.26], "O46": [9.92, 6.94, 0.69], "O48": [1.46, 10.82, 5.01], "O49": [2.44, 4.72, 0.83], "O50": [3.21, 8.66, 9.49], "O51": [11.0, 7.38, 4.97], "O52": [6.9, 10.42, 3.46], "O53": [5.12, 0.98, 2.4], "O55": [3.18, 8.61, 6.48], "O56": [6.99, 2.63, 4.05], "O57": [0.01, 9.02, 2.27], "O58": [0.51, 8.29, 9.36], "O59": [10.36, 10.28, 4.32], "O60": [1.28, 9.96, 7.67], "O61": [5.36, 2.09, 6.77], "O62": [1.34, 9.84, -0.44], "O64": [10.49, 0.99, 5.02], "O65": [8.47, 8.65, 5.31], "O66": [2.45, 8.26, 1.02], "O67": [8.86, 9.88, 1.8], "O68": [7.75, 9.87, 10.15], "O69": [8.68, 7.73, 2.97], "O70": [0.97, 1.45, 2.62], "O71": [6.91, 0.09, 0.83], "O74": [6.69, 8.04, 8.4], "O76": [5.05, 10.84, 4.99], "O77": [10.36, 2.92, 8.63], "O78": [8.64, 6.53, 8.39], "O79": [8.79, 5.85, 4.9], "O80": [7.88, 10.1, 7.36], "O83": [7.99, 0.21, 5.11], "O84": [1.61, 1.54, 5.65], "O85": [11.28, 3.33, 1.39], "O86": [4.92, 10.4, 9.68], "O87": [5.93, 8.26, 4.82], "O88": [6.55, 5.97, 3.11], "O89": [10.39, 5.21, 10.1], "O90": [3.42, 9.97, 3.57], "O92": [10.56, 5.2, 6.95], "O95": [4.61, 6.66, 8.45], "O96": [8.87, 1.29, 2.8], "O97": [2.88, 6.43, 3.25], "O98": [7.26, 7.78, 11.74], "O99": [4.7, 6.28, 1.07], "O100": [4.06, 6.22, 5.89], "O101": [9.64, 0.67, 0.01], "O102": [10.36, 9.54, 10.61], "O103": [9.99, 9.0, 7.85], "O104": [5.47, 9.78, 7.16]}}], "notes_on_the_results": {"warnings": ["A later check found that this learned potential's quench tends to leave Nb₂O₅ too open. We haven't tested how that affects the defects."]}}